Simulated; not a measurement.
{"formula": "Sc3RhPdPtGa3", "space_group": "P-6", "property": "Bader charges", "method": {"name": "r²SCAN, with Bader's analysis of the density", "program": "our DFT code", "known_error": "In our tests on over 100 crystals, our DFT code's and VASP's mean charges of an element differed by 0.01 e in the median, and by about 0.3 e at most, in perchlorates, where our DFT code's match a calculation with all the electrons."}, "notes": ["A Bader charge is not an oxidation state: in a salt it's usually smaller, and in an alloy it also counts how the atoms share the space.", "Our own script averages the atoms' charges, and gives any maximum of the density on a bond between two like atoms of a non-metal or metalloid to those atoms.", "Electrons between the atoms, as in an electride, count as an atom's unless the density has a maximum there.", "The values leave out spin–orbit coupling."], "structure": {"cell": {"a": 7.286, "c": 3.319}, "sites": [["Sc", "3j", 0.3921, 0.0036, 0], ["Rh", "1a", 0, 0, 0], ["Pd", "1d", "1/3", "2/3", 0.5], ["Pt", "1f", "2/3", "1/3", 0.5], ["Ga", "3k", 0.0025, 0.7278, 0.5]], "relaxed_in": "r²SCAN", "starting_structure": "a calculated one from the Open Quantum Materials Database"}, "values": {"mean_charges_e": {"Sc": 1.61, "Rh": -1.2, "Pd": -1.45, "Pt": -1.85, "Ga": -0.11}, "mean_basin_volumes_Å3": {"Sc": 10.7, "Rh": 20.7, "Pd": 23.3, "Pt": 25.4, "Ga": 17.0}}, "ground_state": {"method": "r²SCAN", "program": "our DFT code", "energy_above_hull_meV_per_atom": 10, "magnetic_order": "none"}, "run_times": {"this_property": ["Our DFT code, r²SCAN single point with Bader charges (9 atoms, 735 k-points): 40 s on 4 vCPUs (AMD EPYC)."]}}